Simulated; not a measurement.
{"series": "Responses to fields and strains: GaN with 12 X on cation sites and 12 Zr on cation sites, in a cell of 48 formula units, stress-free", "what_changes": "the element X", "about": "These values are gathered from the members' own records, and the series may have further members that aren't given here. A pair of members is compared in the methods that have both. The methods disagree on it if two put it in opposite orders, each by more than any stated margin, and it's otherwise too close to tell if one is within that margin. Signs are counted likewise. A percentage is null where the mean size is within the margin. Agreement between methods doesn't show that they're right.", "quantities": [{"quantity": "the wurtzite phase's static permittivity along c", "methods_and_checks": ["DFT, for one domain at 0 K, from structures that the learned potential PET-MAD proposed. Each functional has its own relaxations. Against measurements, the static permittivity of stress-free cells in r²SCAN+rVV10 had errors of +0 to +1% (2 values) in GaN."], "members": [{"member": "Mg", "r²SCAN+rVV10": 15.73, "r²SCAN": 15.48, "PBEsol": 16.78, "LDA": 16.98, "HSE06": 15.38}, {"member": "Ca", "r²SCAN+rVV10": 15.19, "r²SCAN": 14.92, "PBEsol": 15.87, "LDA": 16.3, "HSE06": 14.43}, {"member": "Zn", "r²SCAN+rVV10": 19.99, "r²SCAN": 20.12, "PBEsol": 24.59, "LDA": 22.99, "HSE06": 20.65}, {"member": "Be", "r²SCAN+rVV10": 19.2, "r²SCAN": 19.51, "PBEsol": 20.64, "LDA": 19.81, "HSE06": 19.21}, {"member": "Sr", "r²SCAN+rVV10": 17.87, "r²SCAN": 17.97, "PBEsol": 19.41, "LDA": 18.68, "HSE06": 17.24}], "agreement": {"margin": 0.05, "all methods": {"on_each_member's_sign": {"agree": 5, "disagree": 0}, "on_each_pair's_order": {"agree": 10, "disagree": 0}}, "r²SCAN against r²SCAN+rVV10": {"on_each_member's_sign": {"agree": 5, "disagree": 0}, "on_each_pair's_order": {"agree": 10, "disagree": 0}, "mean_difference": 0.004, "mean_absolute_difference_as_percent_of_the_mean_size": 1.2, "mean_absolute_difference_in_changes_between_members_as_percent_of_their_mean_size": 11.8}, "PBEsol against r²SCAN+rVV10": {"on_each_member's_sign": {"agree": 5, "disagree": 0}, "on_each_pair's_order": {"agree": 10, "disagree": 0}, "mean_difference": 1.86, "mean_absolute_difference_as_percent_of_the_mean_size": 10.6, "mean_absolute_difference_in_changes_between_members_as_percent_of_their_mean_size": 63.7}, "LDA against r²SCAN+rVV10": {"on_each_member's_sign": {"agree": 5, "disagree": 0}, "on_each_pair's_order": {"agree": 10, "disagree": 0}, "mean_difference": 1.36, "mean_absolute_difference_as_percent_of_the_mean_size": 7.7, "mean_absolute_difference_in_changes_between_members_as_percent_of_their_mean_size": 39.9}, "HSE06 against r²SCAN+rVV10": {"on_each_member's_sign": {"agree": 5, "disagree": 0}, "on_each_pair's_order": {"agree": 10, "disagree": 0}, "mean_difference": -0.214, "mean_absolute_difference_as_percent_of_the_mean_size": 2.7, "mean_absolute_difference_in_changes_between_members_as_percent_of_their_mean_size": 26.6}}}, {"quantity": "the wurtzite phase's e33, in C/m²", "methods_and_checks": ["DFT, for one domain at 0 K, from structures that the learned potential PET-MAD proposed. Each functional has its own relaxations. This quantity wasn't checked against measurements in GaN."], "members": [{"member": "Mg", "r²SCAN+rVV10": 2.71, "r²SCAN": 2.55, "PBEsol": 2.78, "LDA": 3.02, "HSE06": 2.67}, {"member": "Ca", "r²SCAN+rVV10": 2.29, "r²SCAN": 2.05, "PBEsol": 2.19, "LDA": 2.63, "HSE06": 2.01}, {"member": "Zn", "r²SCAN+rVV10": 2.74, "r²SCAN": 2.63, "PBEsol": 2.89, "LDA": 3.04, "HSE06": 2.63}, {"member": "Be", "r²SCAN+rVV10": 1.7, "r²SCAN": 1.75, "PBEsol": 1.69, "LDA": 1.68, "HSE06": 1.84}, {"member": "Sr", "r²SCAN+rVV10": 1.61, "r²SCAN": 1.63, "PBEsol": 1.9, "LDA": 1.84, "HSE06": 1.77}], "agreement": {"margin": 0.015, "all methods": {"on_each_member's_sign": {"agree": 5, "disagree": 0}, "on_each_pair's_order": {"agree": 8, "disagree": 2}}, "r²SCAN against r²SCAN+rVV10": {"on_each_member's_sign": {"agree": 5, "disagree": 0}, "on_each_pair's_order": {"agree": 10, "disagree": 0}, "mean_difference": -0.088, "mean_absolute_difference_as_percent_of_the_mean_size": 5.2, "mean_absolute_difference_in_changes_between_members_as_percent_of_their_mean_size": 23.2}, "PBEsol against r²SCAN+rVV10": {"on_each_member's_sign": {"agree": 5, "disagree": 0}, "on_each_pair's_order": {"agree": 9, "disagree": 1}, "mean_difference": 0.08, "mean_absolute_difference_as_percent_of_the_mean_size": 5.6, "mean_absolute_difference_in_changes_between_members_as_percent_of_their_mean_size": 28.7}, "LDA against r²SCAN+rVV10": {"on_each_member's_sign": {"agree": 5, "disagree": 0}, "on_each_pair's_order": {"agree": 9, "disagree": 1}, "mean_difference": 0.232, "mean_absolute_difference_as_percent_of_the_mean_size": 10.9, "mean_absolute_difference_in_changes_between_members_as_percent_of_their_mean_size": 24.5}, "HSE06 against r²SCAN+rVV10": {"on_each_member's_sign": {"agree": 5, "disagree": 0}, "on_each_pair's_order": {"agree": 9, "disagree": 1}, "mean_difference": -0.026, "mean_absolute_difference_as_percent_of_the_mean_size": 6.6, "mean_absolute_difference_in_changes_between_members_as_percent_of_their_mean_size": 34.6}}}, {"quantity": "the wurtzite phase's d33 with its plane clamped, in pm/V", "methods_and_checks": ["DFT, for one domain at 0 K, from structures that the learned potential PET-MAD proposed. Each functional has its own relaxations. This quantity wasn't checked against measurements in GaN."], "members": [{"member": "Mg", "r²SCAN+rVV10": 15.72, "r²SCAN": 14.56, "PBEsol": 17.77, "LDA": 18.72, "HSE06": 15.53}, {"member": "Ca", "r²SCAN+rVV10": 16.05, "r²SCAN": 13.68, "PBEsol": 15.89, "LDA": 20.04, "HSE06": 13.08}, {"member": "Zn", "r²SCAN+rVV10": 13.51, "r²SCAN": 12.88, "PBEsol": 15.53, "LDA": 15.46, "HSE06": 12.98}, {"member": "Be", "r²SCAN+rVV10": 6.51, "r²SCAN": 6.84, "PBEsol": 6.87, "LDA": 6.38, "HSE06": 7.31}, {"member": "Sr", "r²SCAN+rVV10": 10.89, "r²SCAN": 11.06, "PBEsol": 13.15, "LDA": 11.87, "HSE06": 11.57}], "agreement": {"margin": 0.05, "all methods": {"on_each_member's_sign": {"agree": 5, "disagree": 0}, "on_each_pair's_order": {"agree": 9, "disagree": 1}}, "r²SCAN against r²SCAN+rVV10": {"on_each_member's_sign": {"agree": 5, "disagree": 0}, "on_each_pair's_order": {"agree": 9, "disagree": 1}, "mean_difference": -0.732, "mean_absolute_difference_as_percent_of_the_mean_size": 7.4, "mean_absolute_difference_in_changes_between_members_as_percent_of_their_mean_size": 28.1}, "PBEsol against r²SCAN+rVV10": {"on_each_member's_sign": {"agree": 5, "disagree": 0}, "on_each_pair's_order": {"agree": 9, "disagree": 1}, "mean_difference": 1.31, "mean_absolute_difference_as_percent_of_the_mean_size": 10.9, "mean_absolute_difference_in_changes_between_members_as_percent_of_their_mean_size": 27.3}, "LDA against r²SCAN+rVV10": {"on_each_member's_sign": {"agree": 5, "disagree": 0}, "on_each_pair's_order": {"agree": 10, "disagree": 0}, "mean_difference": 1.96, "mean_absolute_difference_as_percent_of_the_mean_size": 16.0, "mean_absolute_difference_in_changes_between_members_as_percent_of_their_mean_size": 42.9}, "HSE06 against r²SCAN+rVV10": {"on_each_member's_sign": {"agree": 5, "disagree": 0}, "on_each_pair's_order": {"agree": 9, "disagree": 1}, "mean_difference": -0.442, "mean_absolute_difference_as_percent_of_the_mean_size": 8.2, "mean_absolute_difference_in_changes_between_members_as_percent_of_their_mean_size": 36.6}}}, {"quantity": "the wurtzite phase's thickness coupling kt², in %", "methods_and_checks": ["DFT, for one domain at 0 K, from structures that the learned potential PET-MAD proposed. Each functional has its own relaxations. This quantity wasn't checked against measurements in GaN."], "members": [{"member": "Mg", "r²SCAN+rVV10": 23.4, "r²SCAN": 21.3, "PBEsol": 25.0, "LDA": 27.3, "HSE06": 23.3}, {"member": "Ca", "r²SCAN+rVV10": 21.5, "r²SCAN": 17.5, "PBEsol": 19.9, "LDA": 26.8, "HSE06": 17.1}, {"member": "Zn", "r²SCAN+rVV10": 17.3, "r²SCAN": 16.0, "PBEsol": 17.1, "LDA": 18.8, "HSE06": 15.7}, {"member": "Be", "r²SCAN+rVV10": 6.1, "r²SCAN": 6.5, "PBEsol": 6.0, "LDA": 5.8, "HSE06": 7.3}, {"member": "Sr", "r²SCAN+rVV10": 10.0, "r²SCAN": 10.2, "PBEsol": 12.7, "LDA": 11.7, "HSE06": 11.8}], "agreement": {"margin": 0.15, "all methods": {"on_each_member's_sign": {"agree": 5, "disagree": 0}, "on_each_pair's_order": {"agree": 10, "disagree": 0}}, "r²SCAN against r²SCAN+rVV10": {"on_each_member's_sign": {"agree": 5, "disagree": 0}, "on_each_pair's_order": {"agree": 10, "disagree": 0}, "mean_difference": -1.36, "mean_absolute_difference_as_percent_of_the_mean_size": 10.2, "mean_absolute_difference_in_changes_between_members_as_percent_of_their_mean_size": 24.1}, "PBEsol against r²SCAN+rVV10": {"on_each_member's_sign": {"agree": 5, "disagree": 0}, "on_each_pair's_order": {"agree": 10, "disagree": 0}, "mean_difference": 0.48, "mean_absolute_difference_as_percent_of_the_mean_size": 7.9, "mean_absolute_difference_in_changes_between_members_as_percent_of_their_mean_size": 22.6}, "LDA against r²SCAN+rVV10": {"on_each_member's_sign": {"agree": 5, "disagree": 0}, "on_each_pair's_order": {"agree": 10, "disagree": 0}, "mean_difference": 2.42, "mean_absolute_difference_as_percent_of_the_mean_size": 16.2, "mean_absolute_difference_in_changes_between_members_as_percent_of_their_mean_size": 29.5}, "HSE06 against r²SCAN+rVV10": {"on_each_member's_sign": {"agree": 5, "disagree": 0}, "on_each_pair's_order": {"agree": 10, "disagree": 0}, "mean_difference": -0.62, "mean_absolute_difference_as_percent_of_the_mean_size": 11.6, "mean_absolute_difference_in_changes_between_members_as_percent_of_their_mean_size": 33.0}}}, {"quantity": "the wurtzite phase's C33, in GPa", "methods_and_checks": ["DFT, for one domain at 0 K, from structures that the learned potential PET-MAD proposed. Each functional has its own relaxations. Against measurements, the stiffness of stress-free cells in r²SCAN+rVV10 had errors of −2 to +5% (5 values) in GaN."], "members": [{"member": "Mg", "r²SCAN+rVV10": 173.0, "r²SCAN": 175.0, "PBEsol": 157.0, "LDA": 162.0, "HSE06": 172.0}, {"member": "Ca", "r²SCAN+rVV10": 143.0, "r²SCAN": 150.0, "PBEsol": 138.0, "LDA": 131.0, "HSE06": 154.0}, {"member": "Zn", "r²SCAN+rVV10": 203.0, "r²SCAN": 204.0, "PBEsol": 186.0, "LDA": 197.0, "HSE06": 203.0}, {"member": "Be", "r²SCAN+rVV10": 261.0, "r²SCAN": 255.0, "PBEsol": 246.0, "LDA": 263.0, "HSE06": 252.0}, {"member": "Sr", "r²SCAN+rVV10": 147.0, "r²SCAN": 147.0, "PBEsol": 144.0, "LDA": 155.0, "HSE06": 153.0}], "agreement": {"margin": 1.5, "all methods": {"on_each_member's_sign": {"agree": 5, "disagree": 0}, "on_each_pair's_order": {"agree": 9, "disagree": 1}}, "r²SCAN against r²SCAN+rVV10": {"on_each_member's_sign": {"agree": 5, "disagree": 0}, "on_each_pair's_order": {"agree": 9, "disagree": 1}, "mean_difference": 0.8, "mean_absolute_difference_as_percent_of_the_mean_size": 1.7, "mean_absolute_difference_in_changes_between_members_as_percent_of_their_mean_size": 9.6}, "PBEsol against r²SCAN+rVV10": {"on_each_member's_sign": {"agree": 5, "disagree": 0}, "on_each_pair's_order": {"agree": 10, "disagree": 0}, "mean_difference": -11.2, "mean_absolute_difference_as_percent_of_the_mean_size": 6.0, "mean_absolute_difference_in_changes_between_members_as_percent_of_their_mean_size": 13.4}, "LDA against r²SCAN+rVV10": {"on_each_member's_sign": {"agree": 5, "disagree": 0}, "on_each_pair's_order": {"agree": 10, "disagree": 0}, "mean_difference": -3.8, "mean_absolute_difference_as_percent_of_the_mean_size": 4.2, "mean_absolute_difference_in_changes_between_members_as_percent_of_their_mean_size": 18.2}, "HSE06 against r²SCAN+rVV10": {"on_each_member's_sign": {"agree": 5, "disagree": 0}, "on_each_pair's_order": {"agree": 9, "disagree": 0, "too_close_to_tell": 1}, "mean_difference": 1.4, "mean_absolute_difference_as_percent_of_the_mean_size": 2.9, "mean_absolute_difference_in_changes_between_members_as_percent_of_their_mean_size": 16.1}}}]}